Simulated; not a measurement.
{"formula": "HfZrSi2O8", "space_group": "I-4m2", "property": "large polarons", "method": {"name": "r²SCAN, by Fröhlich's model and Feynman's solution of it, from the band masses, the Born charges and the vibrations at Γ", "program": "dft", "known_error": "In our tests on six simple semiconductors and halides, the electrons' coupling lay within 20% of the value that follows from measurements in five (listed by Devreese, arXiv:cond-mat/0004497) and was half of it in CuCl (whose measured phonon we took from memory), and holes, edges of d or f bands and compounds of Pb, Bi or Po weren't tested."}, "notes": ["Spin–orbit coupling is left out. Where an edge is made of the levels of Hf, other than s levels, it can change that carrier's mass severalfold, and the other values change with the mass.", "Masses are in electron masses, at the polar phonons' energy from each band edge, and α is the Fröhlich coupling. The model leaves out short-range forces, which can trap a carrier whatever its α.", "Here k is in the reciprocal vectors of the cell that is given.", "The remaining notes are on the crystal's structure and ground state.", "The gap in r²SCAN is typically 20 to 30% too narrow, by our tests."], "structure": {"cell": {"a": 6.603, "c": 5.98}, "sites": [["Hf", "2a", 0, 0, 0], ["Zr", "2c", 0, 0.5, 0.25], ["Si", "2b", 0, 0, 0.5], ["Si", "2d", 0, 0.5, 0.75], ["O", "8i", 0.1836, 0, 0.6804], ["O", "8i", 0.315, 0, 0.0712]], "relaxed_in": "r²SCAN", "starting_structure": "a calculated one from the Alexandria database"}, "values": {"electron_frohlich_coupling": 4.26, "electron_polaron_binding_meV": 360, "electron_polaron_mass_m_e": null, "hole_frohlich_coupling": 4.06, "hole_polaron_binding_meV": 343, "hole_polaron_mass_m_e": 8.4, "mean_longitudinal_polar_phonon_meV": 79}, "ground_state": {"method": "r²SCAN", "program": "dft", "energy_above_hull_meV_per_atom": 0, "magnetic_order": "none"}, "notes_on_the_results": {"notes": ["ε∞ is 3.79 and ε₀ is 12.0, and 1/ε∞ − 1/ε₀, as a mean over directions, is 0.180. The longitudinal polar modes that screen most lie between 51 and 134 meV.", "Electrons, at the zone-boundary point k = (0.5, 0.5, 0): the conductivity mass is 2.7, and α uses ⟨√m⟩² = 3.1. Summed over the polar modes, α is 4.26, and with a mean phonon of 80 meV the length √(ħ/2mω) is 3.9 Å. The polaron is bound by 360 meV, and its mass is 12. With the band's anisotropy, the coupling adds to the polaron's mass, to first order, as α = 5.78 would in a round band. By direction and band, the masses run from about 1.1 to 26 or more, so one mass stands for them only roughly. The polaron's mass counts as no value, since at so strong a coupling it rises steeply with any error in α, and the carrier may trap itself. Many carriers would lie further from the edge than the band was followed, so the conductivity mass and the polaron's mass are rough.", "Holes, at Γ: the conductivity mass is 2.6, and α uses ⟨√m⟩² = 2.9. Summed over the polar modes, α is 4.06, and with a mean phonon of 80 meV the length √(ħ/2mω) is 4.1 Å. The polaron is bound by 343 meV, and its mass is 8.4. With the band's anisotropy, the coupling adds to the polaron's mass, to first order, as α = 4.91 would in a round band. By direction and band, the masses run from about 1.5 to 7.1 or more, so one mass stands for them only roughly. So heavy a carrier, with so short a length, may really be a small polaron, which this model doesn't describe.", "Each band within 0.12 eV of an edge is calculated out to 0.4 Å⁻¹ from it, and interpolated smoothly between the calculated directions. The conductivity mass is from the carriers' mean squared speed in those bands, by Boltzmann's weights. Their kT is set to two fifths of the phonons' energy, so that a parabolic band's current would be carried at that energy.", "For the coupling and the range of masses, a band is taken as a parabola in each direction, which understates α and the polaron's mass where it flattens further out. Where it doesn't reach the phonons' energy, the parabola is fitted where it comes nearest to that, and is rough. In the coupling, a split-off band counts by its Boltzmann factor at 300 K, or is left out if it's over 0.04 eV away and flat in some direction. A polaron's mass is the conductivity mass times the factor that Feynman's whole solution gives for the ellipsoid that best fits its band."]}, "run_times": {"this_property": ["r²SCAN DFPT Γ-point phonons, permittivity and Born charges with their ground state (12 atoms, 4×4×4 k-mesh, further k-points of its own for the field's response): 17 s on 16 vCPUs (AMD EPYC).", "r²SCAN single point with band energies, 4 runs (12 atoms, 4×4×4 k-mesh): from 7 s (bands at 10 k-points) to 18 s (bands at 49 k-points) on 4 vCPUs (AMD EPYC), summing to 48 s.", "Together these used 7.7 vCPU-minutes."]}}